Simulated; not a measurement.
{"formula": "Ba2MgGa2As4", "space_group": "C2/m", "property": "Bader charges", "method": {"name": "r²SCAN+rVV10, with Bader's analysis of the density", "program": "our DFT code", "known_error": "In our tests on over 100 crystals, our DFT code's and VASP's mean charges of an element differed by 0.01 e in the median, and by about 0.3 e at most, in perchlorates, where our DFT code's match a calculation with all the electrons."}, "notes": ["Sites are numbered by element in the order of the structure's list, and are given only where an element's atoms differ by 0.05 e or more.", "A Bader charge is not an oxidation state: in a salt it's usually smaller, and in an alloy it also counts how the atoms share the space.", "Our own script averages the atoms' charges, and gives any maximum of the density on a bond between two like atoms of a non-metal or metalloid to those atoms."], "caution": "The crystal's structure or ground state is in some doubt; see the notes after the results.", "structure": {"cell": {"a": 15.852, "b": 4.05, "c": 7.523, "beta": 108.85}, "sites": [["Ba", "4i", 0.1227, 0, 0.5479], ["Mg", "2a", 0, 0, 0], ["Ga", "4i", 0.334, 0, 0.0171], ["As", "4i", 0.2132, 0, 0.1899], ["As", "4i", 0.4831, 0, 0.2358]], "relaxed_in": "r²SCAN+rVV10", "starting_structure": "a calculated one from the Alexandria database"}, "values": {"mean_charges_e": {"Ba": 1.32, "Mg": 1.63, "Ga": 0.64, "As": -1.39}, "charges_of_unlike_sites_e": {"As1": -1.2, "As2": -1.58}, "mean_basin_volumes_Å3": {"Ba": 27.5, "Mg": 6.8, "Ga": 16.1, "As": 33.6}}, "ground_state": {"method": "r²SCAN+rVV10", "program": "our DFT code", "energy_above_hull_meV_per_atom": 64, "magnetic_order": "none"}, "notes_on_the_results": {"notes": ["The remaining notes are on the crystal's structure and ground state.", "In r²SCAN+rVV10, a gap as narrow as this crystal's is often half the real one, or less."]}, "run_times": {"this_property": ["Our DFT code, r²SCAN+rVV10 single point with Bader charges (9 atoms, 160 k-points): 34 s on 4 vCPUs (AMD EPYC)."]}}